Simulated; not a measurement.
{"formula": "Ba3AgSn3", "space_group": "C2/m", "property": "Mössbauer parameters", "of": {"nucleus": "119Sn"}, "method": {"name": "r²SCAN", "program": "dft", "known_error": "In our tests its isomer shifts missed 27 measured ones by 0.12 mm/s on average, and its splittings were typically a quarter off, and too large for tin(II)."}, "notes": ["The parameters are for atoms at rest. Velocities are for the γ ray of 23.87 keV. The splitting has the sign of eQVzz, for the excited level's tabulated quadrupole moment Q of −132 mb (Stone, IAEA, INDC(NDS)-0833, 2021). A site's number counts its element's sites in the structure's order.", "The isomer shift is against CaSnO₃ or SnO₂, from the density at the nucleus by a straight line that is fitted to the measured shifts of 27 sites. How well it ranks similar crystals hasn't been tested.", "Spin–orbit coupling is left out, which can move the gradients at and beside Sn. In our tests it moved some heavy elements' by next to nothing, and Bi's in Bi₂Se₃ by over half.", "Where the asymmetry is near 1, the signs and Vzz's axis say little."], "structure": {"cell": {"a": 12.57, "b": 5.137, "c": 16.887, "beta": 110.57}, "sites": [["Ba", "4i", 0.0328, 0, 0.2728], ["Ba", "4i", 0.1748, 0, 0.5793], ["Ba", "4i", 0.3183, 0, 0.8913], ["Ag", "4i", 0.3939, 0, 0.1206], ["Sn", "4i", 0.0702, 0, 0.9499], ["Sn", "4i", 0.3274, 0, 0.2702], ["Sn", "4i", 0.4649, 0, 0.575]], "relaxed_in": "r²SCAN", "starting_structure": "a calculated one from the Alexandria database"}, "values": {"sites": {"Sn1": {"isomer_shift_mm_per_s": 2.03, "quadrupole_splitting_mm_per_s": -0.38, "Vzz_1e21_V_per_m2": 4.41, "asymmetry": 0.53, "Vzz_axis": "along a"}, "Sn2": {"isomer_shift_mm_per_s": 2.0, "quadrupole_splitting_mm_per_s": -1.46, "Vzz_1e21_V_per_m2": 17.4, "asymmetry": 0.29, "Vzz_axis": "towards a neighbouring Sn"}, "Sn3": {"isomer_shift_mm_per_s": 2.02, "quadrupole_splitting_mm_per_s": 1.35, "Vzz_1e21_V_per_m2": -14.4, "asymmetry": 0.92, "Vzz_axis": "along b"}}, "mean_isomer_shift_mm_per_s": 2.02}, "ground_state": {"method": "r²SCAN", "program": "dft", "energy_above_hull_meV_per_atom": 22, "magnetic_order": "none"}, "notes_on_the_results": {"notes": ["By Löwdin's projections, Sn1's valence shell holds 1.43 s and 3.05 p electrons, of which the p orbital along the axis of Vzz holds 0.95 electrons, and the two across it 1.05 each on average; Sn2's valence shell holds 1.42 s and 3.10 p electrons, of which the p orbital along the axis of Vzz holds 0.84 electrons, and the two across it 1.13 each on average; Sn3's valence shell holds 1.39 s and 2.93 p electrons, of which the p orbital along the axis of Vzz holds 1.13 electrons, and the two across it 0.90 each on average. These counts move charge from anions to cations, so they compare only between sites with like neighbours, and to about 0.03 electron. In our tests such counts followed large changes of a gradient, but not always those of about 10%. In a few test crystals an s electron was worth about +3.6 mm/s of shift, and a p electron −0.4."]}, "run_times": {"this_property": ["r²SCAN single point with electric field gradients, 2 runs (14 atoms): 21 s (200 k-points) and 33 s (441 k-points) on 16 vCPUs (AMD EPYC).", "r²SCAN single point (14 atoms, 200 k-points): 27 s on 16 vCPUs (AMD EPYC).", "Together these used 22 vCPU-minutes."]}}